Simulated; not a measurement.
{"film": "amorphous InGaZnO₄ (cooled at 270 K/ps)", "defect": "an oxygen vacancy", "method": "Plane-wave PAW DFT in VASP 6.6.1, with the potentials In_d, Ga_d_GW, Zn, O and H, at 450 eV, in a periodic amorphous cell of about 72 metal atoms, made self-consistent at the one k-point (¼, ¼, ¼). Each run begins with a rough one in PBEsol, which in a charged cell gives a BRMIX warning, as it starts from neutral atoms. Every run is a single point at a structure that r²SCAN relaxed in our DFT code, in a cell that a learned potential had quenched. A defect's structure is a minimum from a search about one site. It needn't be the lowest there, nor its charge the stable one. The cell has one defect for about 100 O, and a uniform background cancels any charge. Its O are matched to the perfect film's by the least movement, which also names any vacant site, and a distance from the defect is from the nearest of that site and its H. r²SCAN and LAK are meta-GGAs, and HSE06 is a screened hybrid. A shift is a core electron's binding energy, as XPS sees it, less its element's mean in the perfect cell. An initial-state shift has no hole, and is that of the depth of r²SCAN's 1s level, for the metals too. A shift with the hole comes from the cost in total energy of taking an electron from one atom's O 1s, In 3d, Ga 2p or Zn 2p shell and out of the cell, while the valence electrons relax, without spin, and the atoms and the other core electrons are held. That cost less the 1s level's depth is set against its mean over eight O, or two atoms of that metal, drawn at random from the perfect cell, and the difference is added to the initial-state shift. A defect's cell is aligned with the perfect one on the levels of the half of the atoms that lie furthest from the defect. The atoms described are any hydroxyl's O, the nearest metal to any H on metal and, where electrons are trapped, the nearby metal or pair of metals whose spheres gain most s electrons in r²SCAN. Beside an H, those must also match the metals that hold the electrons in our DFT code. If that leaves no O or no metal, the most changed one is added, which is that within 4 Å whose 1s level the defect moves most, up or down. In, Ga and Zn count as bonded to O within 2.65, 2.35 and 2.5 Å, and to H within 2.45, 2.2 and 2.25, and H to O within 1.3.", "film's_making": "The film is modelled by 8 cubic, periodic and stoichiometric cells of 168 atoms, with no surface and no hydrogen of their own. A learned potential cooled each from a melt, at 270 K/ps from 1,900 to 700 K, at no pressure. r²SCAN relaxed the cells to zero pressure, though a cube keeps a shear stress of about 1 GPa, and aged them: it put a vacancy (neutral, and +2) or a proton at each O, or a hydride beside each metal atom, relaxed, undid that and relaxed again, and kept any form that was over 0.04 eV lower with no O–O or metal–metal bond. A wider search can still find lower ones. A sputtered or ALD film isn't made so, and its structure may differ.", "known_errors": "An initial-state shift can have the wrong sign beside a defect: in our first 450 or so defects, r²SCAN's hole added 0.4 to 1.0 eV at a hydroxyl, and took 0.3 to 1.0 eV from a metal with trapped electrons, 0.2 ± 0.1 from a hydride's metal and 0.1 ± 0.2 from an O beside a vacancy. Beside a charged defect that was alone, with no free carriers, the shifts would be roughly 0.2 eV higher for each positive charge and lower for each negative one, which can be 100% of them, and that isn't added. The few drawn atoms leave the zero of the shifts with a hole unsure by about 0.04 eV, or 8% of a shift of 0.5 eV. In five defects' cells, a cutoff of 600 eV or four k-points moved r²SCAN's shifts by at most 0.01 eV, or 2% of their mean size. Between gases, such shifts were within about 5% of those of PySCF with all electrons, though each metal had only two or three gases. No larger cell was tried, and no second code has repeated a film.", "lab_check": "Against hydroxyls' measured O 1s shifts in eight crystalline hydroxides and oxyhydroxides, r²SCAN's were 14% (0.16 eV) off on average, mostly too small, which passes our bar of 25%. LAK's and HSE06's were 12% off. In amorphous InGaZnO₄, ZnGa₂O₄ and ZnAl₂O₄, seven separations of O 1s from a metal's line, less the same in that metal's own oxide, were 92% (0.23 eV) off in r²SCAN, which misses that bar, though the sources themselves scatter by 0.1 to 0.3 eV. The shifts of metal–metal bonds in GaSe and InSe had the right sign and were 33% too small, but are too few for a test. No shift at a vacancy or a hydride was checked.", "series": "XPS shifts: oxygen vacancies in amorphous InGaZnO₄ (cooled at 270 K/ps)", "cell": {"name": "cell 1, site 146", "atoms_with_no_defect": "In24 Ga24 Zn24 O96", "side_Å": 13.06, "film's_density_g/cm³": 5.75}, "charge": "+2", "metals_about_the_vacant_site_in_the_perfect_film": "In2Zn2", "atoms_within_4_Å_of_the_defect_or_described_below,_by_their_numbers_in_this_cell,_xyz_in_Å": "the vacant site: 0.00 0.00 0.00; Zn 68: 1.43 -0.64 -0.06; O 149: -0.32 -1.41 -0.88; O 86: 0.76 1.08 -1.16; Zn 54: -0.86 0.23 -1.72; O 121: 0.63 -1.64 1.65; In 4: 0.41 2.48 0.29; In 7: -1.30 -2.07 0.88; O 154: -2.37 1.10 -0.85; O 150: -1.33 2.17 1.56; Ga 43: -2.72 0.99 0.95; O 136: -2.47 -0.60 1.82; O 148: 3.15 0.08 0.70; O 163: 2.26 -2.58 -0.33; O 105: 1.89 2.28 1.77; Ga 33: 2.21 1.51 -2.46; In 22: 0.61 -3.11 -1.81; O 111: -1.77 -0.40 -3.28; Zn 67: 0.75 -1.13 3.51; O 116: 3.07 -0.15 -2.23; Ga 44: 1.54 -3.26 1.33; O 165: -0.16 -3.87 0.06; O 91: 2.85 2.55 -0.99", "about_this_form": ["The film doesn't go back once this defect is undone, so its changes include a lasting rearrangement."], "atoms": [{"line": "O 1s of atom 86", "is": "the most changed O within 4 Å", "neighbours_(and_how_many_O_each_metal_has)": "Zn at 1.92 Å (4 O), Ga at 1.99 Å (5 O), In at 2.05 Å (4 O), Zn at 2.14 Å (5 O)", "from_the_defect_Å": 1.76, "in_the_perfect_film": "Ga at 1.90 Å (5 O), Zn at 1.98 Å (4 O), Zn at 2.05 Å (4 O), In at 2.19 Å (5 O)", "moved_from_there_Å": 1.23, "initial-state_shift_in_r²SCAN_eV": 0.43, "of_which_the_change_from_the_perfect_film_eV": 0.38, "shift_with_the_hole_eV": {"r²SCAN": 0.32, "LAK": 0.28, "HSE06": 0.33}}, {"line": "Zn 2p of atom 67", "is": "the most changed metal within 4 Å", "neighbours": "O at 1.93, 1.94, 1.98 and 2.02 Å; nearest metal In at 2.93 Å", "from_the_defect_Å": 3.76, "in_the_perfect_film": "O at 1.92, 2.00, 2.01 and 2.15 Å; nearest metal Zn at 2.76 Å", "moved_from_there_Å": 0.75, "initial-state_shift_in_r²SCAN_eV": -0.36, "of_which_the_change_from_the_perfect_film_eV": -0.45, "shift_with_the_hole_eV": {"r²SCAN": -0.32, "LAK": -0.37, "HSE06": -0.33}}], "other_atoms_within_4_Å": {"columns": "the atom (and its neighbours), its distance from the defect in Å, its initial-state shift in r²SCAN, and the change in that from the perfect film, in eV", "rows": ["Zn 68 (5 O) 1.57 0.31 0.04", "O 149 (In2Zn2, was In3Zn) 1.69 -0.16 -0.03", "Zn 54 (4 O) 1.94 -0.51 -0.44", "O 121 (InGaZn2) 2.41 0.14 -0.03", "In 4 (4 O, was 5 O) 2.53 0.22 0.07", "In 7 (5 O) 2.60 0.14 -0.03", "O 154 (InGaZn) 2.75 -0.36 0.04", "O 150 (InGaZn2) 2.99 0.25 0.09", "Ga 43 (4 O) 3.05 -0.25 -0.06", "O 136 (InGaZn) 3.13 0.02 -0.15", "O 148 (InGaZn2) 3.23 0.57 -0.07", "O 163 (InGa2Zn) 3.44 0.26 -0.31", "O 105 (In2GaZn) 3.45 0.33 -0.02", "Ga 33 (5 O) 3.64 0.20 0.32", "In 22 (6 O) 3.65 -0.10 -0.14", "O 111 (In2Zn2) 3.75 -0.18 -0.16", "O 116 (InGa2, was InGa2Zn) 3.80 -0.06 -0.20", "Ga 44 (5 O, was 4 O) 3.85 0.03 -0.10", "O 165 (In2GaZn, was InGaZn) 3.88 -0.04 0.18", "O 91 (InGa2) 3.95 -0.12 0.36"]}, "initial-state_shifts_in_r²SCAN_of_the_cell's_95_O": {"mean_change_from_the_perfect_film_of_the_13_within_4_Å_eV": 0.01, "greatest_eV": {"here": 0.73, "at_the_same_sites_in_the_perfect_film": 0.82}, "number_over_+0.8_eV": {"here": 0, "at_the_same_sites_in_the_perfect_film": 1}}, "rough_addition_to_the_shifts_beside_the_defect_if_it_were_alone,_with_no_background_or_free_carriers,_as_a_point_charge_in_the_film's_calculated_static_permittivity_eV": 0.42, "mean_seconds_for_one_hole_on_16_vCPUs,_with_the_last_two_starting_from_r²SCAN's_orbitals": {"the start in PBEsol": 222, "r²SCAN": 436, "LAK": 473, "HSE06": 2412}, "run_times": ["r²SCAN ground state, with core levels and field gradients, in VASP, 2 runs (167 to 168 atoms): 793 to 1,050 s each on 16 vCPUs (AMD EPYC).", "single points with a core hole in r²SCAN, then LAK, then HSE06, in VASP, 2 runs (167 atoms): 3,277 to 3,809 s each on 16 vCPUs (AMD EPYC).", "LAK ground state, with core levels and field gradients, in VASP (167 atoms): 1,173 s on 16 vCPUs (AMD EPYC).", "HSE06 ground state, with core levels and field gradients, in VASP (167 atoms): 4,077 s on 16 vCPUs (AMD EPYC)."]}